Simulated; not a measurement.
{"formula": "CaSi(BO3)2", "space_group": "R-3", "property": "point defect", "of": {"defect": "Li on Ca's site"}, "method": {"name": "DD-RSH-CAM supercell at one k-point, with the atoms held where r²SCAN left them after a search in PBEsol, and corrected for its size", "program": "VASP 6.6.1, with our DFT code for the band gap and the permittivities, and pydefect 0.10.1 for the correction", "known_error": "Four deep acceptors' levels were 0.4 to 1.2 eV deeper than measured."}, "notes": ["Charges from +1 to −1 were calculated, in a supercell of 110 atoms whose images lie 10.6 Å apart. There, at one mean-value k-point, away from Γ, VASP relaxed eleven defect structures with PBEsol, and then, with r²SCAN, the best at each charge that the defect held. A relaxation stops, often at its first step in the second functional, once it is predicted to gain under 4 meV more in the first or 8 meV in the second, and that gain is counted. One that runs out of steps may have up to 50 meV left. The size correction (after Kumagai and Oba) uses a static permittivity of 7.3 to 9.0 by axis.", "VASP then ran DD-RSH-CAM on four of the defect's structures and on the perfect cell, with the atoms held. Those are the states that were stable in r²SCAN or might become so, and the hybrid hasn't tested any other charge. The valence-band top is the perfect cell's highest level, moved by r²SCAN's step from its k-point to the true top, and the gap of 10.3 eV is DD-RSH-CAM's by our DFT code. DD-RSH-CAM's share of exact exchange falls from 100% at short range to 34% at long range, which is the inverse of the crystal's electronic permittivity, and is half way between at 0.3 Å.", "This Li has no valence electron left to give once the defect's charge is −1, so at +1 the further holes are on the host's atoms. Only the nearest neighbours are listed, so longer bonds may be left out.", "The remaining notes are on the crystal's structure and ground state.", "The gap in r²SCAN is typically 20 to 30% too narrow, by our tests."], "caution": "Some of these results are doubtful; see the notes after them.", "structure": {"cell": {"a": 4.616, "c": 15.314}, "sites": [["Ca", "3a", 0, 0, 0], ["Si", "3b", 0, 0, 0.5], ["B", "6c", 0, 0, 0.2307], ["O", "18f", 0.0102, 0.4048, 0.9016]], "relaxed_in": "r²SCAN", "starting_structure": "a calculated one from the Open Quantum Materials Database"}, "values": {"host_band_gap_eV": 10.26, "stable_charges": [1, 0, -1], "further_charges_may_be_stable": true, "transition_levels": [{"charges": "+1/0", "above_valence_band_eV": 1.22, "below_conduction_band_eV": 9.04}, {"charges": "0/-1", "above_valence_band_eV": 2.72, "below_conduction_band_eV": 7.54}]}, "ground_state": {"method": "r²SCAN", "program": "our DFT code", "energy_above_hull_meV_per_atom": 68, "magnetic_order": "none"}, "notes_on_the_results": {"notes": ["As the Fermi level rises through the gap, the defect's charge goes from +1 to 0, then −1. (+1/0) lies 1.22 eV above the valence-band top and 9.04 eV below the conduction-band bottom. (0/−1) lies 2.72 eV above the valence-band top and 7.54 eV below the conduction-band bottom.", "Counting from the valence-band top, the study from r²SCAN's energies, in HSE06's gap of 7.9 eV, has (0/−1) at 1.81 eV. That puts (0/−1) 6.04 eV below HSE06's conduction-band bottom. That study's energy at a charge of 0 isn't plain r²SCAN's, whose self-interaction tends to spread a carrier. The trapped hole's energy is taken from its orbital, as calculated in the same structure without that carrier.", "At a charge of −1, it has 6 O at 2.33 to 2.38 Å, where Ca had 6 O at 2.38 Å. At a charge of 0, with one unpaired electron and 81% of the atoms' spin on one O, it has 3 O at 1.99 to 2.12 Å, where Ca had 6 O at 2.38 Å (of which 3 O are now 2.67 to 2.84 Å away), and lies 0.5 Å off the site. At a charge of +1, it has 4 O at 2.02 to 2.27 Å, where Ca had 6 O at 2.38 Å (of which 2 O are now 2.74 to 2.84 Å away), and lies 0.5 Å off the site, and one O atom has moved 0.8 Å off its site.", "At a charge of +1, DD-RSH-CAM leaves a force of 2.0 eV/Å, net of any in the perfect cell, on an atom, so that state might gain up to some tenths of an eV by relaxing. With self-interaction taken out, the study in r²SCAN traps a hole 1.81 eV from the valence-band top, at a charge of 0. Methods can differ by half an eV or more on such a carrier, even on one structure.", "No starting structure put a second hole into the first one's distortion, so a state with two may lie lower than any here, which would deepen its level or add one.", "In the study in r²SCAN, the last hole at a charge of +1 is bound hardly more deeply, if at all, than one that traps itself in the perfect crystal, which gains 0.94 eV with its self-interaction avoided. So it may belong or pass to the host, and that charge may not be stable. In our tests on nine oxides of Zn, Cd or main-group metals, DD-RSH-CAM's gap was always wider than the measured one, by 0.7 eV on average. So this gap may be too wide, and levels may lie nearer one edge or both than is given."]}, "run_times": {"this_property": ["Our DFT code, r²SCAN DFPT permittivity and Born charges with their ground state (10 atoms, 100 k-points, further k-points of its own for the field's response): 7 s on 16 vCPUs (Intel Xeon).", "Our DFT code, RPA@r²SCAN dielectric matrix at one q-point with its ground state (10 atoms, 9 k-points, 846 empty bands, 150 eV screening cutoff): 16 s on 4 vCPUs (Intel Xeon).", "Our DFT code, DD-RSH-CAM single point (10 atoms, 4×4×4 k-mesh): 10 s on 16 vCPUs (Intel Xeon).", "Our DFT code, DD-RSH-CAM's screened stand-in single point with band energies (10 atoms, 4×4×4 k-mesh, bands at 2 k-points): 19 s on 16 vCPUs (Intel Xeon).", "Our DFT code, r²SCAN single point (10 atoms, 100 k-points): 5 s on 4 vCPUs (AMD EPYC).", "Our DFT code, HSE06 single point with band energies (10 atoms, 4×4×4 k-mesh, bands at 2 k-points): 29 s on 16 vCPUs (AMD EPYC).", "Our DFT code, r²SCAN single point with band energies (10 atoms, 200 k-points, bands at 4 k-points): 9 s on 4 vCPUs (AMD EPYC).", "Our DFT code, r²SCAN DFPT Γ-point phonons, permittivity and Born charges with their ground state (10 atoms, 100 k-points, further k-points of its own for the field's response): 13 s on 16 vCPUs (AMD EPYC).", "pydefect, finite-size charge corrections, 17 runs: 2 to 3 s each on 4 vCPUs, summing to 47 s.", "Its runs, timed or not, include those on the perfect crystal, and the semilocal search for the defect's structures."]}}